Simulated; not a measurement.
{"formula": "Ca8P5Br", "space_group": "I-4", "property": "band gap under pressure", "method": {"name": "r²SCAN, from cells of slightly less and more volume with the shape and atoms relaxed, at 0 K", "program": "dft", "known_error": "In our tests of r²SCAN on nine mostly stiff crystals without moments, the gap's dE/d ln V was on average 1.0 eV from the measured one and its dE/dP 7 meV per GPa, though a soft crystal's error per GPa can be many times that."}, "notes": ["The remaining notes are on the crystal's structure and ground state.", "The gap in r²SCAN is typically 20 to 30% too narrow, by our tests."], "caution": "Some of these results are doubtful; see the notes after them.", "values": {"gap_slope_with_pressure_meV_per_GPa": null, "gap_slope_with_log_volume_eV": null, "least_direct_gap_slope_with_log_volume_eV": 1.4, "hydrostatic_bulk_modulus_GPa": 47.5}, "structure": {"cell": {"a": 8.803, "c": 8.749}, "sites": [["Ca", "8g", 0.0691, 0.3081, 0.9292], ["Ca", "8g", 0.0736, 0.1671, 0.3085], ["P", "2a", 0, 0, 0], ["P", "8g", 0.1341, 0.248, 0.6194], ["Br", "2c", 0, 0.5, 0.25]], "relaxed_in": "r²SCAN", "starting_structure": "a guess, made by putting other elements into another crystal's structure, and relaxing or resizing it with learned potentials"}, "ground_state": {"method": "r²SCAN", "program": "dft", "energy_above_hull_meV_per_atom": 0, "band_gap_eV": 2.03, "magnetic_order": "none"}, "notes_on_the_results": {"notes": ["With 2% less and more volume (steps of 0.02 in ln V), and the shape and atoms relaxed, the pressure changes by +1.00 and −0.90 GPa, which is a bulk modulus of 47.5 GPa. Each 1% of volume changes a by 0.34% and c by 0.32%.", "The r²SCAN gap changes by −25 meV when squeezed and by +16 meV when stretched. Those make no single slope, as the bottom of the conduction bands moves to another k-point when squeezed. The squeezed side alone gives a dE/d ln V of 1.25 eV and the stretched side 0.82, and neither counts as a result.", "The least direct gap changes by −29 meV when squeezed and by +27 meV when stretched, so its dE/d ln V is 1.40 eV and its dE/dP is −29.4 meV per GPa."]}, "run_times": {"this_property": ["r²SCAN relaxation in a fixed cell, 5 runs (14 atoms, 108 k-points): from 7 s to 19 s (both of those: 3 steps) on 16 vCPUs, summing to 62 s.", "r²SCAN single point with band energies, 3 runs (14 atoms, 3×3×3 k-mesh): from 7 s (bands at 14 k-points) to 9 s (bands at 15 k-points) on 4 vCPUs (AMD EPYC), summing to 24 s.", "Together these used 18 vCPU-minutes."]}}